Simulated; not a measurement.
{"formula": "HfNbN2", "space_group": "Pbcm", "property": "Bader charges", "method": {"name": "r²SCAN, with Bader's analysis of the density", "program": "our DFT code", "known_error": "In our tests on over 100 crystals, our DFT code's and VASP's mean charges of an element differed by 0.01 e in the median, and by about 0.3 e at most, in perchlorates, where our DFT code's match a calculation with all the electrons."}, "notes": ["Sites are numbered by element in the order of the structure's list, and are given only where an element's atoms differ by 0.05 e or more.", "A Bader charge is not an oxidation state: in a salt it's usually smaller, and in an alloy it also counts how the atoms share the space.", "Our own script averages the atoms' charges, and gives any maximum of the density on a bond between two like atoms of a non-metal or metalloid to those atoms.", "Electrons between the atoms, as in an electride, count as an atom's unless the density has a maximum there.", "The values leave out spin–orbit coupling."], "structure": {"cell": {"a": 6.115, "b": 5.288, "c": 5.508}, "sites": [["Hf", "4d", 0.1282, 0.081, 0.25], ["Nb", "4d", 0.38, 0.5857, 0.25], ["N", "4c", 0.3769, 0.25, 0], ["N", "4c", 0.8723, 0.25, 0]], "relaxed_in": "r²SCAN", "starting_structure": "a calculated one from the Alexandria database"}, "values": {"mean_charges_e": {"Hf": 2.0, "Nb": 1.58, "N": -1.79}, "charges_of_unlike_sites_e": {"N1": -1.75, "N2": -1.83}, "mean_basin_volumes_Å3": {"Hf": 11.0, "Nb": 12.1, "N": 10.7}}, "ground_state": {"method": "r²SCAN", "program": "our DFT code", "energy_above_hull_meV_per_atom": 57, "magnetic_order": "none"}, "run_times": {"this_property": ["Our DFT code, r²SCAN single point with Bader charges (16 atoms, 490 k-points): 24 s on 16 vCPUs (Intel Xeon)."]}}